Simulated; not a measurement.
{"formula": "ZrVGa", "space_group": "Pnma", "property": "Bader charges", "method": {"name": "r²SCAN, with Bader's analysis of the density", "program": "our DFT code", "known_error": "In our tests on over 100 crystals, our DFT code's and VASP's mean charges of an element differed by 0.01 e in the median, and by about 0.3 e at most, in perchlorates, where our DFT code's match a calculation with all the electrons."}, "notes": ["A Bader charge is not an oxidation state: in a salt it's usually smaller, and in an alloy it also counts how the atoms share the space.", "Our own script averages the atoms' charges, and gives any maximum of the density on a bond between two like atoms of a non-metal or metalloid to those atoms.", "Electrons between the atoms, as in an electride, count as an atom's unless the density has a maximum there.", "The remaining notes are on the crystal's structure and ground state.", "r²SCAN can give a metal moments that are too large, or that the real one lacks, and can choose the wrong order.", "r²SCAN's large moments on V made several metals' volumes over 5% too large in our tests."], "caution": "The crystal's structure or ground state is in some doubt; see the notes after the results.", "values": {"mean_charges_e": {"Zr": 1.31, "V": 0.36, "Ga": -1.68}, "mean_basin_volumes_Å3": {"Zr": 15.9, "V": 14.8, "Ga": 22.1}}, "structure": {"cell": {"a": 7.026, "b": 3.596, "c": 8.365}, "sites": [["Zr", "4c", 0.051, 0.25, 0.1679], ["V", "4c", 0.1215, 0.25, 0.5648], ["Ga", "4c", 0.2515, 0.25, 0.867]], "relaxed_in": "r²SCAN", "starting_structure": "a calculated one from the Alexandria database"}, "ground_state": {"method": "r²SCAN", "program": "our DFT code", "energy_above_hull_meV_per_atom": 28, "magnetic_order": "antiferromagnetic"}, "notes_on_the_results": {"notes": ["The remaining notes are on the crystal's structure and ground state.", "In its magnetic order, a distortion strains the crystal by up to 0.2% and shifts atoms by up to 0.01 Å, which is averaged out in the structure that is given."]}, "run_times": {"this_property": ["Our DFT code, r²SCAN single point with Bader charges (24 atoms, 200 k-points, spin-polarised): 75 s on 16 vCPUs (AMD EPYC)."]}}